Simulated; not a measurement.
{"formula": "Co3S4", "space_group": "Fd-3m", "property": "a calculation that gave no result", "of": "relaxed structure and ground state", "method": {"name": "r²SCAN", "program": "ABINIT 10.8.3", "in_general": "The crystal is relaxed with density functional theory in ABINIT, a plane-wave PAW code, using r²SCAN, a meta-GGA functional, with spin. DFT starts from a learned potential's guess (PET-MAD or PET-OMat) where that lies near the starting structure, and from the starting structure too where the guess goes far. A few collinear magnetic orders are tried wherever a moment survives, and the relaxation keeps the starting symmetry unless such an order lowers it. All this is at 0 K, for perfectly ordered crystals, without zero-point energy, spin–orbit coupling, a Hubbard U or long-range dispersion forces. ABINIT's PAW files are the JTH set, which was made with PBE."}, "notes": ["Its times may leave out other runs that it had begun."], "structure": {"relaxed_in": null, "starting_structure": "a measured one from the Crystallography Open Database", "before_relaxation": {"space_group": "Fd-3m", "origin_choice": 2, "cell": {"a": 9.401}, "sites": [["Co", "8a", 0.125, 0.125, 0.125], ["Co", "16d", 0.5, 0.5, 0.5], ["S", "32e", 0.26, 0.26, 0.26]]}}, "notes_on_the_results": {"notes": ["The electrons did not reach self-consistency."]}, "run_times": {"this_calculation": ["ABINIT, r²SCAN single point, 26 runs: from 1.9 min (14 atoms, 128 k-points, light settings) to 7.3 h (28 atoms, 64 k-points, spin-polarised, light settings) on 16 vCPUs, summing to 34 h.", "The learned potential PET-OMat, finite-difference Hessian to precondition DFT's relaxation, 16 runs: from 8 s (14 atoms) to 13 s (28 atoms) on 4 vCPUs, summing to 2.7 min.", "ABINIT, r²SCAN relaxation, 16 runs: from 3.1 min (14 atoms, 5×5×5 k-mesh, 2 steps) to 2.2 h (14 atoms, 4×4×4 k-mesh, spin-polarised, 7 steps) on 16 vCPUs, summing to 9.3 h.", "ABINIT, r²SCAN single point, unfinished (28 atoms, 64 k-points, spin-polarised, light settings): 8.0 h on 16 vCPUs (AMD EPYC).", "ABINIT, r²SCAN relaxation, unfinished, 2 runs (28 atoms, spin-polarised): 8.0 h (64 k-points) and 8.0 h (72 k-points) on 16 vCPUs.", "ABINIT, r²SCAN single point with band energies, with its SCF unconverged, 2 runs (14 atoms, 5×5×5 k-mesh, spin-polarised): 53 to 54 min each on 16 vCPUs (AMD EPYC).", "ABINIT, check of an input that wasn't run, unfinished: 2 s on 16 vCPUs (AMD EPYC).", "Together these used 1108 vCPU-hours."]}}